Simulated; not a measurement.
{"formula": "Cr2MoF8", "space_group": "C2/m", "property": "Bader charges", "method": {"name": "r²SCAN+U (U = 1 eV on Cr and 2.7 eV on Mo), with Bader's analysis of the density", "program": "our DFT code", "known_error": "In our tests on over 100 crystals, our DFT code's and VASP's mean charges of an element differed by 0.01 e in the median, and by about 0.3 e at most, in perchlorates, where our DFT code's match a calculation with all the electrons."}, "notes": ["A Bader charge is not an oxidation state: in a salt it's usually smaller, and in an alloy it also counts how the atoms share the space.", "Our own script averages the atoms' charges, and gives any maximum of the density on a bond between two like atoms of a non-metal or metalloid to those atoms.", "Electrons between the atoms, as in an electride, count as an atom's unless the density has a maximum there.", "The remaining notes are on the crystal's structure and ground state.", "r²SCAN+U can choose the wrong magnetic order, or give one to a crystal that really has none."], "caution": "The crystal's structure or ground state is in some doubt; see the notes after the results.", "values": {"mean_charges_e": {"Cr": 1.87, "Mo": 2.22, "F": -0.75}, "mean_basin_volumes_Å3": {"Cr": 8.8, "Mo": 13.0, "F": 13.6}}, "structure": {"cell": {"a": 9.455, "b": 6.866, "c": 4.289, "beta": 91.69}, "sites": [["Cr", "4i", 0.3804, 0, 0.7473], ["Mo", "2a", 0, 0, 0], ["F", "4i", 0.1783, 0, 0.7389], ["F", "4i", 0.4091, 0, 0.2487], ["F", "8j", 0.1079, 0.2192, 0.2389]], "relaxed_in": "r²SCAN+U (U = 1 eV on Cr and 2.7 eV on Mo)", "starting_structure": "a calculated one from the Alexandria database"}, "ground_state": {"method": "r²SCAN+U", "program": "our DFT code", "energy_above_hull_meV_per_atom": 96, "magnetic_order": "ferrimagnetic"}, "notes_on_the_results": {"notes": ["The remaining notes are on the crystal's structure and ground state.", "The lowest calculated mixture of competing phases rests on the fitted energy of Mo, with which that metal's compounds are usually off by 0.1 eV for each of its atoms, and seldom by over 0.3. Alloys and other metal-rich compounds of Mo are left out in r²SCAN+U, and one of them might lower the mixture.", "The ground state's Fermi level lies about 0.8 eV above a gap of about 1.2 eV, with 1 electron between them for every 11 atoms, and about 0.6 eV below a gap of about 0.7 eV, with 1 hole between them for every 11 atoms.", "The crystal comes out as a metal with its U, which suits insulators: a U favours moments, and an order of charges or orbitals that would open a gap can be missed."]}, "run_times": {"this_property": ["Our DFT code, r²SCAN+U single point with Bader charges (11 atoms, 672 k-points, spin-polarised): 43 s on 16 vCPUs (AMD EPYC)."]}}